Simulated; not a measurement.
{"formula": "Cu2NiF8", "space_group": "P2_1/c", "property": "magnetic ground state among collinear orders", "method": {"name": "r²SCAN+U (U = 3 eV on Cu and 2.4 eV on Ni)", "program": "dft", "known_error": "On oxides and halides with a U in our tests, it told rightly whether a magnet has a net moment or is an antiferromagnet in 158 of 184, missed measured ordered moments by 0.3 μB on average, and gave an order to 10 of 11 that really have none. Its competing phases and elements may have used any of our builds. Put on one zero, their energies agreed within 0.13 meV per atom in nine of ten, but about one magnetic run in fifty ended in another state."}, "notes": ["The moments are spins alone, and a site's is that within a sphere whose radius is about 0.4 of its atom's shortest bond.", "In our tests on five chlorides and bromides, the gap in r²SCAN with a U was up to 1.5 eV too narrow. We have tested no fluoride, whose gap may be several eV too narrow."], "caution": "Some of these results are doubtful; see the notes after them.", "values": {"magnetic_order": "ferromagnetic", "kind_of_order_is_decided_in_this_method": false, "net_moment_μB_per_formula_unit": 2.0, "magnetisation_T": 0.18, "site_moments_μB": {"Cu": 0.05, "Ni": 1.7}, "list_of_orders": [{"order": "parallel spins", "energy_meV_per_magnetic_atom": 0}, {"order": "spins opposed in all of the Ni–Ni pairs at 4.90 Å, none at 5.25 Å and half at 5.81 Å", "energy_meV_per_magnetic_atom": 0.4}, {"order": "spins opposed in none of the Ni–Ni pairs at 4.90 Å, none at 5.25 Å and half at 5.81 Å", "energy_meV_per_magnetic_atom": 0.7}, {"order": "spins opposed in none of the Ni–Ni pairs at 4.90 Å, half at 5.25 Å and half at 5.81 Å", "energy_meV_per_magnetic_atom": 1.1}]}, "structure": {"cell": {"a": 5.25, "b": 4.897, "c": 10.535, "beta": 108.63}, "sites": [["Cu", "4e", 0.3711, 0.2423, 0.3146], ["Ni", "2a", 0, 0, 0], ["F", "4e", 0.0817, 0.2032, 0.1717], ["F", "4e", 0.1673, 0.2195, 0.4203], ["F", "4e", 0.3394, 0.7126, 0.5432], ["F", "4e", 0.4266, 0.7506, 0.2895]], "relaxed_in": "r²SCAN+U (U = 3 eV on Cu and 2.4 eV on Ni)", "starting_structure": "a guess, made by putting other elements into another crystal's structure, and relaxing or resizing it with learned potentials"}, "ground_state": {"method": "r²SCAN+U", "program": "dft", "energy_above_hull_meV_per_atom": 92}, "notes_on_the_results": {"notes": ["By their coarse meshes of k-points, the list's energies can be several meV off.", "The magnetic order is undecided, since the lowest states are too close to rank with confidence. One of them has opposed spins and no net moment, and the values are for another.", "This is the lowest state found from ten collinear starts. The list's distances and energies, per Ni, are from rougher runs with fewer k-points, on the structure relaxed from parallel spins. With the full k-points, and relaxed only where that promised a gain, the best other state lies 0.5 meV per Ni higher. The gap depends on the order: in r²SCAN+U and on the same k-points, another state, with opposed spins and no net moment, has a gap that is 0.05 eV wider. In the rougher runs, an opposed order at +1.4 meV per Ni has a gap in r²SCAN+U that is 0.11 eV wider than parallel spins'. The list leaves out further states, from +1.3 up.", "The electrons with a U may settle in several states, and this is the lowest that a search found in this cell."]}}